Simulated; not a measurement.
{"formula": "Pt", "space_group": "Fm-3m", "property": "relaxed structure and ground state", "method": {"name": "PBE+D3", "program": "dft", "in_general": "The crystal is relaxed with density functional theory in a plane-wave PAW code, using PBE+D3, with spin. That is PBE, a GGA functional, with the D3(BJ) correction for dispersion forces. DFT starts from a learned potential's guess (PET-MAD or PET-OMat) where that lies near the starting structure, and from the starting structure too where the guess goes far. A few collinear magnetic orders are tried wherever a moment survives, and the relaxation keeps the starting symmetry unless such an order lowers it. All this is at 0 K, for perfectly ordered crystals, without zero-point energy, spin–orbit coupling or a Hubbard U."}, "values": {"volume_Å3_per_atom": 15.16, "density_g_per_cm3": 21.37, "formation_energy_eV_per_atom": 0.0, "band_gap_eV": 0.0, "magnetic_order": "none"}, "structure": {"cell": {"a": 3.928}, "sites": [["Pt", "4a", 0, 0, 0]], "relaxed_in": "PBE+D3", "starting_structure": "a measured one from the Crystallography Open Database", "before_relaxation": {"space_group": "Fm-3m", "cell": {"a": 3.922}, "sites": [["Pt", "4a", 0, 0, 0]]}}, "measured": ["Measured at an unlisted temperature: a = 3.922 Å (Ochi et al., Inorganic Chemistry, 2013; COD 4334349). The relaxed volume is 0.5% larger."], "notes_on_the_results": {"notes": ["Relaxed Pt: space group Fm-3m, 1 atom in the primitive cell, 15.16 Å³ per atom, 21.37 g/cm³", "Neighbours: Pt has 12 Pt at 2.78 Å [cuboctahedron].", "Formation energy: 0.000 eV per atom, from fcc Pt (space group Fm-3m).", "Magnetism: no moments. No lower state came from starting with parallel or opposed spins.", "Band gap (PBE+D3): none, so it is a metal. The density of states at the Fermi level, averaged over about 0.1 eV, is 1.97 per eV per atom."]}, "run_times": {"this_calculation": ["PBE+D3 single point, 6 runs: from 1 s (1 atom, 8×8×8 k-mesh, spin-polarised) to 4 s (2 atoms, 1,728 k-points, spin-polarised, light settings) on 4 vCPUs, summing to 12 s.", "PBE+D3 relaxation, 2 runs (1 atom): 3 s (18×18×18 k-mesh, 5 steps) and 4 s (24×24×24 k-mesh, 4 steps) on 4 vCPUs (AMD EPYC).", "PBE+D3 single point with band energies (1 atom, 14×14×14 k-mesh, bands at 413 k-points): 1 s on 4 vCPUs (AMD EPYC).", "s-dftd3, D3 dispersion energies at several volumes (1 atom): 1 s on 4 vCPUs (AMD EPYC).", "Together these used 84 vCPU-seconds."]}}